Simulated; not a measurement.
{"formula": "Sc3Ru3GaGe2", "space_group": "P-62m", "property": "optical response and colour of a metal", "method": {"name": "r²SCAN", "program": "dft", "known_error": "In our tests on 21 metals, its reflectance near 633 nm missed the measured one by 4 percentage points in the median, but by 19 to 28 in copper, TiN and AuAl₂, and in an earlier test by 38 in VN."}, "notes": ["The spectrum is that of independent particles, without local fields or spin–orbit coupling. The free electrons' damping isn't calculated, but taken as 0.1 eV. The transitions between bands are smeared by 0.1 eV, and their lifetimes, which would smooth peaks and dips, are left out.", "A reflectance is a flat surface's at normal incidence, and the colour is that of its mirror reflection in daylight. They and ε are means over polarisations. The film is free-standing and has that mean ε, and the sunlight is AM1.5G. The sphere is far smaller than the wavelength, and a value for a range is a mean over photon energy. The dip is the lowest clear local minimum from 390 to 750 nm, and its place is only rough.", "The lowest plasmon is taken as the first energy at which ε₁ rises through zero with an ε₂ under 2, or under 5 if that zero is sharp. The strongest peak of energy loss can lie far higher. Over 8 eV ε₁ often grazes zero, so the plasmon can be many eV wide, and another zero could have counted. Its energy hasn't been tested against measurement."], "caution": "Some of these results are doubtful; see the notes after them.", "structure": {"cell": {"a": 6.997, "c": 3.415}, "sites": [["Sc", "3f", 0.3944, 0, 0], ["Ru", "3g", 0.7399, 0, 0.5], ["Ga", "1a", 0, 0, 0], ["Ge", "2d", "1/3", "2/3", 0.5]], "relaxed_in": "r²SCAN", "starting_structure": "a guess, made by putting other elements into another crystal's structure, and relaxing or resizing it with learned potentials"}, "values": {"unscreened_plasma_energy_of_free_electrons_eV": 2.82, "least_unscreened_plasma_energy_over_polarisations_eV": 1.3, "polarisation_of_plasmon_and_onset": "along c", "lowest_plasmon_eV": 18.97, "interband_onset_eV": null, "reflectance_percent": {"450 nm": 47, "550 nm": 48, "633 nm": 53, "650 nm": 53}, "permittivity_at_633_nm": {"ε1": 5.9, "ε2": 21}, "dip_in_reflectance": {"wavelength_nm": 520, "reflectance_percent": 46}, "interband_ε2": {"0.5 eV": 5.3, "0.75 eV": 17, "1 eV": 26, "1.25 eV": 26, "1.5 eV": 25, "2 eV": 20, "3 eV": 24, "5 eV": 7.7}, "colour_CIELAB": {"L*": 75, "a*": 3, "b*": 0, "C*": 3}, "sunlight_absorbed_by_an_opaque_piece_percent": 47, "daylight_through_a_10_nm_film_percent": 24, "width_of_hyperbolic_range_eV": 0.15, "absorption_of_a_small_sphere_in_water_um2_per_um3": {"400 to 700 nm": 11, "700 to 1350 nm": 3.6}, "mean_interband_ε2_from_800_to_2500_nm": 21}, "ground_state": {"method": "r²SCAN", "program": "dft", "energy_above_hull_meV_per_atom": 0, "magnetic_order": "none"}, "notes_on_the_results": {"notes": ["The free electrons' plasma energy is 2.82 eV (1.3 across c and 4.5 along c). The plasmon is given for light polarised along c, where the crystal conducts best. That polarisation's ε₁ first rises through zero at 0.61 eV, but with an ε₂ of 18 that is too damped to count as a plasmon. The lowest zero that is sharp, or has little loss, is the plasmon at 18.97 eV. By axis, the lowest plasmons are: 7.51 eV (a zero at 0.30 eV is too damped) across c and none under 8 eV (a zero at 0.61 eV is too damped) along c.", "Up to 8 eV, the mean ε₂ of the transitions between bands has local peaks of 26 at 1.0 eV and 24 at 3.0 eV. For light polarised along c, the ε₂ of the transitions between bands is already over 1 at 0.3 eV, the lowest energy that is looked at, so no onset is given. A clear window, in which it stays under 1 just above the plasmon, is looked for only where the plasmon lies under 5 eV.", "At 633 nm, by axis, ε is 11 + 23i across c and −3.4 + 18i along c. Depending on the polarisation, it reflects 51% across c and 56% along c, a contrast of 5 points.", "The absorption of a small sphere of it in water has no strong, clear peak between 0.5 and 5 eV, but rises to 67 μm² per μm³ by 5 eV. The sphere's plasmon needs ε₁ near −3.5 and a small ε₂.", "From 0.40 eV to 0.55 eV the crystal is hyperbolic: ε₁ is negative for one polarisation and positive for another, and in both larger in size than ε₂. The loss matters least at 0.48 eV, where ε is 18 + 7.9i across c and −46 + 21i along c. Its lower end is set by the positive ε₁, and just beyond it ε is 11 + 12i across c. Its upper end is set by the negative ε₁, and just beyond it ε is −17 + 17i along c.", "Its free electrons move almost only along one direction. Such a metal often opens a gap by a Peierls distortion, which needs a larger cell or less symmetry than the relaxation allows."]}, "run_times": {"this_property": ["r²SCAN single point with independent-particle optics (9 atoms, 637 k-points, 136 bands, k·p interpolation between the k-points): 2.1 min on 4 vCPUs (AMD EPYC)."]}}